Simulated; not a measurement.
{"formula": "Rb3Mn2PdCl9", "space_group": "P-3m1", "property": "effective masses", "method": {"name": "r²SCAN+U+rVV10 without spin–orbit coupling or phonons, as the bare bands' conductivity masses, averaged over each edge's carriers at 300 K", "program": "The DFT code and BoltzTraP2 26.3.1"}, "notes": ["A carrier's mass is the harmonic mean over directions.", "The distance to the next band is the least at one k-point, among the states within 0.1 eV of the edge.", "Spin–orbit coupling splits a degenerate valence top, and can make the holes' density-of-states mass lighter.", "The moments are held in their order, which a real crystal may have lost at 300 K. Another order, even of nearly the same energy, can halve or double a heavy mass.", "Values are capped at 50 mₑ. A heavier mass is only rough, and the interpolation's noise can make it far too light.", "These masses can depend strongly on the U, and with the same U two codes differed by a quarter in one of our tests. Real carriers in such a crystal may hop as small polarons, which are left out.", "The remaining notes are on the crystal's structure and ground state.", "r²SCAN+U+rVV10 can choose the wrong magnetic order, or give one to a crystal that really has none."], "caution": "Some of these results are doubtful; see the notes after them.", "structure": {"cell": {"a": 7.066, "c": 8.654}, "sites": [["Rb", "1a", 0, 0, 0], ["Rb", "2d", "1/3", "2/3", 0.3363], ["Mn", "2d", "1/3", "2/3", 0.832], ["Pd", "1b", 0, 0, 0.5], ["Cl", "3e", 0.5, 0, 0], ["Cl", "6i", 0.1673, 0.8327, 0.6681]], "relaxed_in": "r²SCAN+U+rVV10 (U = 1.7 eV on Mn)", "starting_structure": "a calculated one from the Alexandria database"}, "values": {"electron_mass_mₑ": 0.83, "electron_masses_by_direction_mₑ": {"in the ab plane": 0.56, "along c": "over 50"}, "electron_density_of_states_mass_mₑ": 2.4, "effective_density_of_conduction_states_at_300_K_per_cm3": 9.5e+19, "distance_to_the_next_conduction_band_of_its_spin_eV": 0.65, "hole_mass_mₑ": 7.6, "hole_masses_by_direction_mₑ": {"in the ab plane": 5.2, "along c": "over 50"}, "hole_density_of_states_mass_mₑ": 12, "effective_density_of_valence_states_at_300_K_per_cm3": 1.1e+21, "distance_to_the_next_valence_band_of_its_spin_eV": 0.0}, "ground_state": {"method": "r²SCAN+U+rVV10", "program": "dft", "energy_above_hull_meV_per_atom": 15, "magnetic_order": "antiferromagnetic"}, "notes_on_the_results": {"notes": ["Electrons: 0.56 mₑ in the ab plane and 1100 along c, with a harmonic mean of 0.83. Their density-of-states mass, with all bands and valleys, is 2.44 mₑ. At the edge's own wavevector, the next band of its spin lies 0.83 eV higher. Among the states within 0.1 eV of the edge, that vertical distance falls to about 0.65 eV.", "Holes: 5.16 mₑ in the ab plane and 170 along c, with a harmonic mean of 7.63. Their density-of-states mass, with all bands and valleys, is 12.5 mₑ. Two bands of one spin meet at the edge, to within 5 meV.", "The gap of these bands, 1.20 eV, is well under HSE06's, 2.26, but HSE06 can overstate the gaps of such compounds, so either may be the nearer.", "The magnetic cell is twice as large as the crystal's primitive cell. That folds the bands, so the next band can be the same one, brought from another wavevector.", "The remaining notes are on the crystal's structure and ground state.", "The crystal has moments on Pd, which has no U, and in our tests on such compounds the gap in r²SCAN+U+rVV10 was typically a third of HSE06's."], "on_the_method": {"known_error": "We have no test on magnets or on bands as narrow as its holes', whose masses depend strongly on the functional and the U, and whose real carriers often hop as small polarons."}}, "run_times": {"this_property": ["r²SCAN+U+rVV10 single point with band energies, 8 runs (30 atoms, 72 k-points, spin-polarised): from 48 s (bands at 2 k-points) to 3.8 min (bands at 160 k-points) on 16 vCPUs (Intel Xeon), summing to 22 min.", "BoltzTraP2, band interpolation and Boltzmann transport (30 atoms, 12 bands, 320 irreducible k-points): 4 s on 4 vCPUs (AMD EPYC).", "Together these used 6.0 vCPU-hours."]}}